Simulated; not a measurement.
{"formula": "Ca6PN2I3", "space_group": "C2/m", "property": "band gap", "method": {"name": "HSE06, without phonons or spin–orbit coupling, but for the values that name the coupling", "program": "dft", "known_error": "In our tests on 150 semiconductors to which it gave 1 to 4 eV, HSE06 missed the measured gap by 0.3 eV on average, and was up to about 1 eV too narrow in ionic ones."}, "notes": ["The change that spin–orbit coupling makes to the gap is from HSE06 made self-consistent with it.", "Coordinates of k are in the reciprocal axes of the conventional cell."], "structure": {"cell": {"a": 6.823, "b": 11.815, "c": 7.658, "beta": 107.27}, "sites": [["Ca", "4i", 0.3079, 0, 0.8287], ["Ca", "8j", 0.24, 0.1827, 0.1726], ["P", "2a", 0, 0, 0], ["N", "4g", 0, 0.3334, 0], ["I", "2d", 0, 0.5, 0.5], ["I", "4h", 0, 0.1629, 0.5]], "relaxed_in": "r²SCAN+rVV10", "starting_structure": "a calculated one from the Alexandria database"}, "values": {"band_gap_eV": 2.98, "gap_type": "direct", "valence_top_at": "zone-boundary point k = (0, 1, 0)", "conduction_bottom_at": "zone-boundary point k = (0, 1, 0)", "least_direct_gap_eV": 2.98, "band_gap_with_spin_orbit_eV": 2.93, "gap_type_with_spin_orbit": "indirect", "least_direct_gap_with_spin_orbit_eV": 2.97}, "ground_state": {"method": "r²SCAN+rVV10", "program": "dft", "energy_above_hull_meV_per_atom": 23, "band_gap_eV": 2.4, "band_gap_with_spin_orbit_eV": 2.36, "magnetic_order": "none"}, "notes_on_the_results": {"notes": ["The conduction bands are as low at the zone-boundary point k = (0.5, 0.5, −0.5), to within 0.01 eV."]}, "run_times": {"this_property": ["HSE06 single point with band energies, 2 runs (12 atoms): 12 s (18 k-points, bands at 2 k-points) and 22 s (36 k-points, bands at 4 k-points) on 16 vCPUs.", "HSE06+SOC single point with band energies (12 atoms, 18 k-points, bands at 2 k-points): 97 s on 16 vCPUs (Intel Xeon).", "Together these used 35 vCPU-minutes."]}}